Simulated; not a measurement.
{"formula": "Dy4Zn5Ge6", "space_group": "Cmc2_1", "property": "electric field gradients and quadrupole couplings", "method": {"name": "r²SCAN", "program": "our DFT code", "known_error": "In our tests on 74 crystals, 83 quadrupole couplings of various elements lay typically 10% from the measured ones, and within 25% four times in five, though small ones can be far off."}, "notes": ["The gradients are for atoms at rest. Vzz is the tensor's principal value of largest size. A coupling is the size of eQVzz/h, for the isotope's tabulated quadrupole moment Q (Stone, IAEA, INDC(NDS)-0833, 2021). A site's number counts its element's sites in the structure's order.", "In our tests on five metals of lanthanides with 4f in the core, each relaxed in both codes, our DFT code's and VASP's gradients at atoms other than the lanthanide and Pt differed by up to a quarter, and small ones and their asymmetries by more.", "Any hyperfine field from the 4f moments of Dy is left out.", "The remaining notes are on the crystal's structure and ground state.", "Dy is calculated as trivalent, with its 4f electrons held in the core, so their moment and levels are left out. Its PAW file is pslibrary's, regenerated with an added f projector that was set by agreement with VASP."], "caution": "Some of these results are doubtful; see the notes after them.", "values": {"sites": {"Dy1": {"Vzz_1e21_V_per_m2": null}, "Dy2": {"Vzz_1e21_V_per_m2": null}, "Dy3": {"Vzz_1e21_V_per_m2": null}, "Dy4": {"Vzz_1e21_V_per_m2": null}, "Zn1": {"Vzz_1e21_V_per_m2": 3.62, "asymmetry": 0.18, "Vzz_axis": "along a", "isotope": "67Zn", "quadrupole_coupling_size_MHz": 10.7, "highest_NQR_line_MHz": 3.18}, "Zn2": {"Vzz_1e21_V_per_m2": -2.0, "asymmetry": 0.83, "Vzz_axis": "along c", "isotope": "67Zn", "quadrupole_coupling_size_MHz": 5.9, "highest_NQR_line_MHz": 1.61}, "Zn3": {"Vzz_1e21_V_per_m2": 4.13, "asymmetry": 0.08, "Vzz_axis": "at 90° to its shortest bond (to Ge)", "isotope": "67Zn", "quadrupole_coupling_size_MHz": 12.2, "highest_NQR_line_MHz": 3.65}, "Zn4": {"Vzz_1e21_V_per_m2": 4.24, "asymmetry": 0.19, "Vzz_axis": "at 88° to its shortest bond (to Ge)", "isotope": "67Zn", "quadrupole_coupling_size_MHz": 12.5, "highest_NQR_line_MHz": 3.72}, "Zn5": {"Vzz_1e21_V_per_m2": 3.06, "asymmetry": 0.94, "Vzz_axis": "at 79° to its shortest bond (to Ge)", "isotope": "67Zn", "quadrupole_coupling_size_MHz": 9.02, "highest_NQR_line_MHz": 2.41}, "Ge1": {"Vzz_1e21_V_per_m2": -8.17, "asymmetry": 0.56, "isotope": "73Ge", "quadrupole_coupling_size_MHz": 38.7, "highest_NQR_line_MHz": 6.29}, "Ge2": {"Vzz_1e21_V_per_m2": 3.23, "asymmetry": 0.36, "isotope": "73Ge", "quadrupole_coupling_size_MHz": 15.3, "highest_NQR_line_MHz": 2.52}, "Ge3": {"Vzz_1e21_V_per_m2": 3.34, "asymmetry": 0.24, "isotope": "73Ge", "quadrupole_coupling_size_MHz": 15.8, "highest_NQR_line_MHz": 2.63}, "Ge4": {"Vzz_1e21_V_per_m2": 8.57, "asymmetry": 0.8, "isotope": "73Ge", "quadrupole_coupling_size_MHz": 40.6, "highest_NQR_line_MHz": 6.41}, "Ge5": {"Vzz_1e21_V_per_m2": 5.66, "asymmetry": 0.21, "isotope": "73Ge", "quadrupole_coupling_size_MHz": 26.8, "highest_NQR_line_MHz": 4.46}, "Ge6": {"Vzz_1e21_V_per_m2": -7.37, "asymmetry": 0.61, "isotope": "73Ge", "quadrupole_coupling_size_MHz": 34.9, "highest_NQR_line_MHz": 5.64}}}, "structure": {"cell": {"a": 4.205, "b": 18.441, "c": 15.246}, "sites": [["Dy", "4a", 0, 0.0177, 0], ["Dy", "4a", 0, 0.032, 0.2623], ["Dy", "4a", 0, 0.169, 0.8037], ["Dy", "4a", 0, 0.1759, 0.4452], ["Zn", "4a", 0, 0.1509, 0.1269], ["Zn", "4a", 0, 0.2999, 0.1251], ["Zn", "4a", 0, 0.3456, 0.7722], ["Zn", "4a", 0, 0.3504, 0.4811], ["Zn", "4a", 0, 0.434, 0.1843], ["Ge", "4a", 0, 0.1134, 0.6182], ["Ge", "4a", 0, 0.2217, 0.9877], ["Ge", "4a", 0, 0.2262, 0.2643], ["Ge", "4a", 0, 0.4314, 0.9045], ["Ge", "4a", 0, 0.4332, 0.629], ["Ge", "4a", 0, 0.4398, 0.3541]], "relaxed_in": "r²SCAN", "starting_structure": "a calculated one from the Materials Project"}, "ground_state": {"method": "r²SCAN", "program": "our DFT code", "energy_above_hull_meV_per_atom": 0, "magnetic_order_without_4f_moments": "none"}, "notes_on_the_results": {"notes": ["In 10²¹ V/m², Vzz comes out as −4.13 (asymmetry 0.85) at Dy1, +5.95 (asymmetry 0.01) at Dy2, −4.67 (asymmetry 0.21) at Dy3 and −5.93 (asymmetry 0.52) at Dy4. That isn't given as a value, since the 4f electrons are frozen as a round shell, which leaves out their own gradient.", "At Ge1, Ge2, Ge3, Ge4, Ge5 and Ge6, a coarser mesh of k-points may change the gradient by up to a quarter, or by 0.04 × 10²¹ V/m² where it is small.", "Where the asymmetry is near 1, Vzz's sign and axis say little."]}, "run_times": {"this_property": ["Our DFT code, r²SCAN single point with electric field gradients, 2 runs (30 atoms): 47 s (120 k-points) and 1.7 min (180 k-points) on 16 vCPUs (AMD EPYC)."]}}